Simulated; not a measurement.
{"formula": "RbNaCeCl6", "space_group": "P-31c", "property": "refractive index and optical absorption", "method": {"name": "r²SCAN+rVV10 by independent particles, moved to HSE06's gap, without excitons, local fields, phonons or spin–orbit coupling", "program": "dft", "known_error": "In our tests on 54 crystals with direct gaps over 1.2 eV, it missed the refractive index measured below the gap by 3% on average, while Abbe numbers were about a quarter too high, and absorption near the edge was often only half the measured."}, "notes": ["r²SCAN+rVV10 misplaces the f levels of Ce, so the transitions from or to them are unreliable.", "The onsets share the error of HSE06's gap. In our three tests on gaps that end in an empty f level, HSE06 without spin–orbit coupling lay 0 to 1.1 eV above the measured optical gap.", "Coordinates of k are in the reciprocal axes of the conventional cell.", "The remaining notes are on the crystal's structure and ground state.", "The gap of a halide in r²SCAN+rVV10 is typically 25 to 35% too narrow, by our tests."], "caution": "Some of these results are doubtful; see the notes after them.", "structure": {"cell": {"a": 7.083, "c": 13.515}, "sites": [["Rb", "2b", 0, 0, 0], ["Na", "2c", "1/3", "2/3", 0.25], ["Ce", "2d", "2/3", "1/3", 0.25], ["Cl", "12i", 0.0152, 0.3809, 0.6376]], "relaxed_in": "r²SCAN+rVV10", "starting_structure": "a calculated one from the Alexandria database"}, "values": {"refractive_index_at_long_wavelengths": 1.69, "electronic_permittivity": 2.86, "refractive_index_at_589_nm": 1.75, "refractive_index_at_589_nm_by_polarisation": {"across c": 1.75, "along c": 1.74}, "birefringence_at_long_wavelengths": 0.009, "birefringence_at_589_nm": 0.012, "abbe_number": 14, "onset_of_direct_absorption_at_1_per_μm_eV": 3.48, "onset_above_band_gap_eV": 0.15, "onset_of_direct_absorption_at_10_per_μm_eV": 3.52, "direct_absorption_at_589_nm_per_μm": 0, "efficiency_of_an_ideal_solar_cell_0.5_μm_thick_by_direct_absorption_percent": 1.4}, "ground_state": {"method": "r²SCAN+rVV10", "program": "dft", "energy_above_hull_meV_per_atom": 25, "magnetic_order": "none"}, "notes_on_the_results": {"notes": ["Every transition is moved up by 1.36 eV, which makes the least direct gap 3.34 eV, as in HSE06. That is also its band gap, to within 0.02 eV.", "The transition across r²SCAN+rVV10's least direct gap, at a point near k = (0.17, 0.17, 0.41), is forbidden or nearly so: its Kane energy 2|p|²/m is under 0.01 eV. No transition at that point up to 3.0 eV higher has a mean Kane energy of 1 eV.", "The polarisations' onsets lie close together: their spread, from where one reaches 1 per μm to where all do, is 0.01 eV.", "Up to 10 eV, the mean ε₂, smoothed by 0.1 eV, has peaks of 2.2 at 3.7 eV, 3.0 at 5.3 eV and 4.5 at 7.9 eV.", "Spin–orbit coupling, which is left out, narrows the band gap by 0.09 eV, and may move the onsets by as much."]}, "run_times": {"this_property": ["HSE06 single point with band energies (18 atoms, 32 k-points, bands at 2 k-points): 2.1 min on 32 vCPUs (Intel Xeon).", "r²SCAN+rVV10 single point with independent-particle optics (18 atoms, 32 k-points, 197 bands, k·p interpolation between the k-points): 93 s on 4 vCPUs (Intel Xeon).", "r²SCAN+rVV10 single point with independent-particle optics (18 atoms, 32 k-points, 1 k-point for the optics, 60 empty bands): 1.9 min on 4 vCPUs (Intel Xeon).", "Together these used 82 vCPU-minutes."]}}